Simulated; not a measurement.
{"formula": "Ag2CuMgF6", "space_group": "P2_1/c", "property": "electric field gradients and quadrupole couplings", "method": {"name": "r²SCAN+U (U = 3 eV on Cu)", "program": "dft", "known_error": "In our tests on 74 crystals, none a known magnet or with a U, 83 quadrupole couplings lay typically 10% from the measured ones, but small ones can be far off, and in four salts with nearly degenerate d orbitals Fe's Mössbauer splittings were mostly 1.6 to 3 times too large."}, "notes": ["The gradients are for atoms at rest. Vzz is the tensor's principal value of largest size. A coupling is the size of eQVzz/h, for the isotope's tabulated quadrupole moment Q (Stone, IAEA, INDC(NDS)-0833, 2021). A site's number counts its element's sites in the structure's order.", "The gradients are those of the magnetic state, whose order, uneven filling of the orbitals or slight distortion can give a site a gradient or an asymmetry that the structure's symmetry forbids. Where it makes a site's atoms differ, the largest is given. An NQR line leaves out the hyperfine field of that order, which would split it.", "The remaining notes are on the crystal's structure and ground state.", "In our tests on five chlorides and bromides, the gap in r²SCAN with a U was up to 1.5 eV too narrow. We have tested no fluoride, whose gap may be several eV too narrow.", "r²SCAN+U can choose the wrong magnetic order, or give one to a crystal that really has none.", "Where Cu is beyond divalent, the gap and the moments can be false: r²SCAN with a U gave both to LaCuO₃, whose films are paramagnetic metals (Wang et al., arXiv:2504.07369, 2025)."], "caution": "Some of these results are doubtful; see the notes after them.", "structure": {"cell": {"a": 5.632, "b": 5.654, "c": 9.422, "beta": 126.17}, "sites": [["Ag", "4e", 0.2567, 0.0277, 0.7504], ["Cu", "2a", 0, 0, 0], ["Mg", "2d", 0.5, 0, 0.5], ["F", "4e", 0.1713, 0.011, 0.2435], ["F", "4e", 0.2636, 0.7113, 0.0385], ["F", "4e", 0.3274, 0.2242, 0.0369]], "relaxed_in": "r²SCAN+U (U = 3 eV on Cu)", "starting_structure": "a calculated one from the Alexandria database"}, "values": {"sites": {"Ag": {"Vzz_1e21_V_per_m2": 2.9, "asymmetry": 0.9}, "Cu": {"Vzz_1e21_V_per_m2": 29.7, "asymmetry": 0.03, "Vzz_axis": "towards a neighbouring F", "isotope": "63Cu", "quadrupole_coupling_size_MHz": 158, "highest_NQR_line_MHz": 79.1}, "Mg": {"Vzz_1e21_V_per_m2": 0.67, "asymmetry": 0.11, "isotope": "25Mg", "quadrupole_coupling_size_MHz": 3.23, "highest_NQR_line_MHz": 0.966}, "F1": {"Vzz_1e21_V_per_m2": 8.17, "asymmetry": 0.26}, "F2": {"Vzz_1e21_V_per_m2": 4.07, "asymmetry": 0.3}, "F3": {"Vzz_1e21_V_per_m2": 4.04, "asymmetry": 0.25}}}, "ground_state": {"method": "r²SCAN+U", "program": "dft", "energy_above_hull_meV_per_atom": 12, "magnetic_order": "antiferromagnetic", "kind_of_order_is_decided_in_this_method": false}, "notes_on_the_results": {"notes": ["Among the atoms of Cu, Vzz lies along 2 different directions.", "By Löwdin's projections, Cu's d orbitals hold 9.13 electrons, and dxy + dx²−y² − (dxz + dyz)/2 − dz² is +0.83, with z along the axis of Vzz. These counts move charge from anions to cations, so they compare only between sites with like neighbours, and to about 0.03 electron. A positive imbalance makes Vzz more positive, but uneven p orbitals, which aren't counted, often outweigh it.", "Where the asymmetry is near 1, Vzz's sign and axis say little.", "The remaining notes are on the crystal's structure and ground state.", "The magnetic order is undecided, since the lowest states are too close to rank with confidence.", "The gap depends on the order: in r²SCAN+U and on the same k-points, another state, with a net moment of 1.0 μB per formula unit, has a gap that is 0.10 eV narrower.", "The electrons with a U may settle in several states, and this is the lowest that a search found in this cell."]}, "run_times": {"this_property": ["r²SCAN+U single point with electric field gradients (20 atoms, 150 k-points, spin-polarised): 46 s on 16 vCPUs (AMD EPYC).", "r²SCAN+U single point (20 atoms, 150 k-points, spin-polarised): 57 s on 16 vCPUs (AMD EPYC).", "Together these used 27 vCPU-minutes."]}}